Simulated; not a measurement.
{"formula": "Rb2SeCl6", "space_group": "Fm-3m", "property": "band gap", "method": {"name": "HSE06, without phonons or spin–orbit coupling, but for the values that name the coupling", "program": "dft", "known_error": "In our tests on 150 semiconductors to which it gave 1 to 4 eV, HSE06 missed the measured gap by 0.3 eV on average, and was up to about 1 eV too narrow in ionic ones."}, "structure": {"cell": {"a": 9.92}, "sites": [["Rb", "8c", 0.25, 0.25, 0.25], ["Se", "4a", 0, 0, 0], ["Cl", "24e", 0.2432, 0, 0]], "relaxed_in": "r²SCAN+rVV10", "starting_structure": "a measured one from the Crystallography Open Database"}, "values": {"band_gap_eV": 3.12, "gap_type": "indirect", "valence_top_at": "W", "conduction_bottom_at": "L", "least_direct_gap_eV": 3.4, "least_direct_gap_at": "L", "band_gap_with_spin_orbit_eV": 3.11}, "ground_state": {"method": "r²SCAN+rVV10", "program": "dft", "energy_above_hull_meV_per_atom": 0, "band_gap_eV": 2.55, "magnetic_order": "none"}, "notes_on_the_results": {"notes": ["The gap with spin–orbit coupling is HSE06's, less the 0.01 eV that the coupling takes from the gap in r²SCAN on this structure."]}, "run_times": {"this_property": ["HSE06 single point (9 atoms, 4×4×4 k-mesh): 10 s on 16 vCPUs (AMD EPYC).", "r²SCAN single point, 2 runs (9 atoms): 5 s (4×4×4 k-mesh) and 7 s (6×6×6 k-mesh) on 4 vCPUs (AMD EPYC).", "r²SCAN single point with band energies, 2 runs (9 atoms, 4×4×4 k-mesh): 8 s (bands at 21 k-points) and 8 s (bands at 13 k-points) on 4 vCPUs (AMD EPYC).", "r²SCAN+SOC single point with band energies (9 atoms, 4×4×4 k-mesh, with a search for the band edges over many further k-points): 6 s on 16 vCPUs (AMD EPYC).", "Together these used 6.1 vCPU-minutes.", "Of these, the runs added for a study of the band edges with spin–orbit coupling (methods run: r²SCAN, r²SCAN+SOC) used 3.5 vCPU-minutes.", "A calculation may also rest on runs that weren't added for it."]}}